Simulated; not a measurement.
{"formula": "Li4Ag4Au", "space_group": "I4/mmm", "property": "plasma frequency and Fermi velocity", "method": {"name": "r²SCAN", "program": "The DFT code and BoltzTraP2 26.3.1", "known_error": "In our tests on 28 metals, its plasma frequencies missed the measured ones by 13% in the median and were mostly too high, most of all in the magnets Fe and FeSn, at 1.7 and 2.6 times the measured."}, "notes": ["BoltzTraP2 interpolated the bands from 7017 irreducible k-points. The sums over the Fermi surface are at 300 K, without spin–orbit coupling. The plasma frequency is Drude's, unscreened. All electrons are taken to have one mean free path λ, which isn't calculated. Correlations that make electrons heavier are left out."], "structure": {"cell": {"a": 8.486, "c": 4}, "sites": [["Li", "8h", 0.338, 0.338, 0], ["Ag", "8i", 0.3298, 0, 0], ["Au", "2a", 0, 0, 0]], "relaxed_in": "r²SCAN", "starting_structure": "a calculated one from the Alexandria database"}, "values": {"plasma_frequency_eV": 5.06, "rms_fermi_velocity_1e5_m_per_s": 8.36, "resistivity_times_mean_free_path_1e-16_ohm_m2": 17.1, "lowest_plasma_frequency_eV": 4.76, "highest_plasma_frequency_eV": 5.61, "resistivity_times_mean_free_path_along_best_axis_1e-16_ohm_m2": 14.4, "resistivity_times_mean_free_path_along_worst_axis_1e-16_ohm_m2": 18.8}, "ground_state": {"method": "r²SCAN", "program": "dft", "energy_above_hull_meV_per_atom": 8, "magnetic_order": "none"}, "notes_on_the_results": {"notes": ["The plasma frequency is 4.76 eV in the ab plane and 5.61 along c, with a root mean square of 5.06. On their own k-mesh, these sums have 0.22 states per eV and atom at the Fermi level.", "The resistivity times λ is 18.8 × 10⁻¹⁶ Ω m² in the ab plane and 14.4 along c, with a harmonic mean of 17.1."]}, "run_times": {"this_property": ["r²SCAN single point with band energies (9 atoms, 320 k-points, bands at 78 k-points): 20 s on 4 vCPUs (Intel Xeon).", "r²SCAN single point with band energies, 16 runs (9 atoms, 320 k-points): from 10 s (bands at 150 k-points) to 71 s (bands at 1,170 k-points) on 16 vCPUs (Intel Xeon), summing to 6.3 min.", "BoltzTraP2, band interpolation and Boltzmann transport, 5 runs (9 atoms): from 11 s (5 bands, 357 irreducible k-points) to 51 s (5 bands, 2,418 irreducible k-points) on 4 vCPUs (AMD EPYC), summing to 1.8 min.", "BoltzTraP2, band interpolation and Boltzmann transport (9 atoms, 5 bands, 7,017 irreducible k-points): 3.7 min on 32 vCPUs (AMD EPYC).", "Together these used 3.8 vCPU-hours."]}}